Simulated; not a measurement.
{"material": "amorphous Ge₆Se₉₄", "family": "infrared chalcogenide glasses", "design": {"base": "Se", "second": "Ge", "second_percent": 6, "third": null, "third_percent": 0, "fourth": null, "fourth_percent": 0}, "nominal_atomic_percent": {"Ge": 6.0, "Se": 94.0}, "method": "One cell of this glass, which learned potentials quenched from the melt and DFT then relaxed. One cell's values scatter about the glass's. The melts were cooled under a load, which was chosen to bring six trial glasses near their measured densities. So fast a quench leaves more disorder than a real glass has, and the composition may really crystallise or unmix. The cells were relaxed in r²SCAN+rVV10 at one k-point, without spin, first by VASP and then more tightly by our DFT code, which moved this cell's atoms by up to 2.24 Å. The density, the neighbours, the spectrum and HSE06's levels are our DFT code's, of the cells as it left them. The moduli, the formation energy and any dielectric constant are VASP's, of the cells as VASP had left them. A cell counts as relaxed if no force is over 0.15 eV/Å. A learned potential proposes how the ions follow a strain or a field, and directions in which it slides are pinned. That can leave one cell's modulus a fifth too high. The moduli are Voigt's averages, an upper bound. Neighbours are counted within 0.4 Å of the sum of their covalent radii but not across four-membered rings, and their means are over the atoms. The mean bond length averages each kind of bond's median. The formation energy is from the elements' crystals and molecules, whose runs had their own cutoff and k-meshes, with no correction. The electrons' responses are plain r²SCAN's. The spectrum is our DFT code's, of independent electrons on a 2×2×2 mesh, with the empty bands raised by HSE06's shift. Tauc's line is fitted where α is 100,000 to 400,000 per cm. The index is at 1550 nm, from that spectrum alone. The index leaves out the defects' absorption, below the Tauc gap or under 0.25 eV in r²SCAN. From that cut up to the foot of the range of Tauc's fit, or to 0.2 eV above the cut if that is higher, ε₂ is capped by a curve of Tauc's form, (1 − cut/E)², which is scaled to meet the spectrum there, so that ε₂ falls to zero with no step. That shape is a choice. The cut, and the share of ε₂ that the cap keeps, are the whole glass's. A nearly gapless cell's index can be a fifth from the others'. In plain r²SCAN this cell's gap is 0.89 eV at Γ, but 0.83 eV on the spectrum's mesh, so a gap at Γ overstates its band gap.", "check_against_measurements": {"summary": "Against measurements on chalcogenide films and glasses, this method's mean error, and its root-mean-square error in a change, were: density 3% low and 4% (32 cases, and 1 with no value); Young's modulus 14% low and 20% (32 cases); index 7% high and 11% (18 cases); dielectric constant κ 4% high and 24% (8 cases, and 2 with no value); Tauc gap 22% low and 29% (27 cases). Over amorphous materials of all sorts, they were 1% high and 2% for 50 bond lengths, and 1% high and 13% for 53 coordination numbers. Between like materials the Tauc gap did no better than predicting no change. There were too few cases to judge dielectric constant κ. No formation energy or thermal conductivity was compared. The check didn't have the cap on the spectrum, or our DFT code's relaxation, spectra and levels, so the errors with those are untested.", "properties": {"density": {"bar": "met", "least_change_taken_as_resolved": "10%"}, "Young's modulus": {"bar": "missed, with an error in a change of 20%, against a bar of 13% and 44% for predicting no change", "least_change_taken_as_resolved": "22%"}, "refractive index": {"bar": "missed, with an error in a change of 11%, against a bar of 3.5% and 22% for predicting no change", "least_change_taken_as_resolved": "13%"}, "mean bond length": {"bar": "missed, with an error in a change of 2.7% among films, against a bar of 2% and 22% for predicting no change", "least_change_taken_as_resolved": "4%"}, "mean coordination number": {"bar": "missed, with an error in a change of 13% (15% among films), against a bar of 10% and 69% for predicting no change", "least_change_taken_as_resolved": "17%"}}, "failed": {"Tauc gap, between like materials": "an error in a change of 29%, against a bar of 9% and 24% for predicting no change"}}, "atoms_in_the_cell": {"Ge": 6, "Se": 94}, "density_g_per_cm3": 4.257, "youngs_modulus_gpa": null, "mean_coordination": 2.14, "mean_bond_length_angstrom": 2.362, "formation_energy_ev_per_atom": 0.051, "refractive_index": 2.677, "tauc_gap_ev": 1.308, "bulk_modulus_gpa": null, "shear_modulus_gpa": null, "hse06_gap_between_levels_at_gamma_ev": 1.435, "failures": ["It gave no response to a field. As VASP had left it, its gap in r²SCAN is under 0.25 eV, which is too narrow for a finite field."], "structure_from_the_learned_potential": {"cubic_cell_side_angstrom": 14.544, "positions_angstrom": {"Ge": [[7.512, 1.403, 8.825], [6.319, 11.974, 4.833], [2.06, 13.922, 5.904], [4.629, 1.601, 10.899], [8.992, 3.153, 5.897], [3.683, 7.907, 13.711]], "Se": [[13.161, 9.285, 11.65], [8.115, 10.236, 13.356], [6.343, 4.967, 4.494], [1.361, 7.443, 1.814], [10.907, 4.836, 2.085], [9.474, 2.0, 3.841], [12.552, 5.253, 12.718], [10.989, 3.28, 7.225], [13.933, 3.842, 11.52], [2.1, 6.167, 13.324], [0.453, 11.612, 7.848], [9.815, 11.5, 6.243], [7.001, 13.749, 3.375], [3.492, 8.954, 11.562], [8.038, 10.322, 5.227], [6.376, 10.401, 0.318], [10.557, 4.074, 13.08], [12.339, 13.228, 9.058], [12.485, 14.246, 4.653], [3.412, 12.436, 7.287], [9.621, 9.387, 2.286], [8.863, 13.905, 0.542], [0.849, 2.544, 4.115], [2.439, 5.944, 3.299], [10.983, 10.09, 11.406], [13.145, 3.062, 3.797], [7.114, 10.022, 11.124], [9.73, 5.208, 9.986], [7.607, 3.083, 10.522], [3.796, 2.051, 7.195], [4.967, 10.785, 11.375], [4.865, 9.27, 7.565], [6.428, 6.638, 9.408], [3.613, 5.169, 11.815], [4.735, 10.721, 3.527], [0.741, 9.587, 6.591], [0.754, 2.774, 13.192], [7.725, 4.266, 1.179], [11.951, 5.126, 6.121], [2.816, 9.118, 1.055], [5.832, 12.673, 14.461], [11.568, 6.574, 9.467], [3.576, 13.519, 2.895], [1.562, 10.848, 9.832], [12.909, 8.334, 1.121], [1.386, 4.829, 6.643], [1.608, 2.598, 1.89], [9.533, 0.494, 8.038], [3.373, 4.166, 2.117], [6.351, 5.812, 2.272], [0.29, 0.735, 6.87], [14.16, 8.09, 7.944], [11.605, 13.887, 2.526], [10.375, 7.817, 3.784], [12.408, 8.809, 4.645], [13.074, 10.004, 2.735], [8.471, 5.428, 5.363], [2.368, 1.331, 10.155], [6.894, 2.282, 6.698], [7.164, 1.01, 14.218], [13.52, 12.209, 5.133], [1.296, 7.251, 9.399], [6.977, 8.376, 7.865], [4.678, 1.937, 13.19], [11.005, 7.003, 7.218], [13.15, 5.167, 2.619], [6.587, 2.182, 1.56], [13.771, 14.174, 1.47], [5.285, 4.602, 13.334], [1.187, 0.772, 12.129], [5.621, 13.079, 6.859], [0.92, 4.988, 8.925], [10.022, 9.536, 9.32], [10.716, 8.757, 0.264], [11.819, 0.253, 12.927], [13.352, 13.286, 13.936], [10.881, 0.23, 10.009], [14.377, 14.433, 9.006], [3.665, 4.303, 6.622], [9.812, 13.546, 13.015], [5.429, 3.594, 9.824], [5.87, 7.033, 13.9], [2.768, 14.142, 0.813], [5.979, 14.431, 9.849], [3.582, 0.986, 5.025], [1.195, 12.703, 4.066], [9.076, 14.332, 4.449], [0.061, 11.137, 11.571], [3.982, 7.936, 5.838], [8.126, 6.646, 10.973], [5.437, 8.524, 4.114], [3.544, 12.421, 13.933], [11.01, 3.015, 0.58], [9.245, 11.624, 8.491]]}}, "structure_relaxed_by_dft": {"cubic_cell_side_angstrom": 14.526, "positions_angstrom": {"Ge": [[7.518, 1.357, 9.217], [6.449, 11.682, 5.005], [2.01, 13.432, 5.629], [4.515, 1.736, 10.942], [8.778, 2.937, 6.104], [3.569, 8.405, 13.528]], "Se": [[13.305, 8.795, 11.337], [7.831, 10.01, 12.624], [6.082, 4.569, 4.607], [0.803, 8.975, 1.028], [10.999, 4.643, 2.339], [9.225, 1.877, 4.005], [12.592, 5.525, 12.808], [10.861, 3.081, 7.302], [14.058, 4.218, 11.575], [1.877, 6.737, 13.32], [0.258, 11.332, 7.6], [9.95, 11.067, 6.281], [7.55, 13.125, 3.437], [3.825, 8.934, 11.196], [8.024, 9.916, 5.534], [6.375, 10.455, 14.388], [10.629, 4.287, 13.15], [12.406, 13.068, 9.218], [12.867, 14.433, 5.502], [3.338, 12.099, 7.169], [8.77, 8.827, 2.486], [10.214, 14.264, 0.541], [1.609, 3.021, 3.302], [1.28, 7.828, 3.045], [11.169, 9.779, 11.519], [13.781, 3.019, 3.198], [6.77, 11.016, 10.687], [9.858, 5.133, 9.975], [7.438, 3.325, 10.559], [3.474, 1.505, 7.141], [4.536, 11.172, 11.21], [5.068, 9.119, 7.776], [6.589, 6.827, 10.017], [3.426, 5.633, 11.879], [4.865, 10.495, 3.638], [0.594, 9.44, 6.165], [0.907, 3.102, 13.195], [7.934, 4.089, 1.378], [11.746, 4.847, 6.006], [2.736, 10.15, 0.412], [6.372, 12.888, 14.319], [11.676, 6.4, 9.283], [3.344, 13.024, 2.776], [1.577, 10.423, 9.424], [11.79, 8.718, 0.404], [1.27, 4.363, 6.361], [2.262, 4.412, 1.522], [9.583, 0.402, 8.592], [3.035, 6.352, 2.609], [6.317, 5.423, 2.43], [0.283, 0.541, 6.707], [14.141, 7.804, 7.434], [11.824, 0.004, 2.245], [9.976, 7.473, 3.981], [12.1, 8.696, 4.08], [11.816, 10.123, 2.254], [7.987, 5.181, 5.843], [2.272, 1.285, 10.301], [6.936, 1.657, 6.946], [6.742, 1.446, 13.671], [13.186, 12.166, 5.084], [1.374, 7.044, 8.889], [7.154, 8.137, 8.077], [4.548, 2.272, 13.294], [10.9, 6.785, 7.071], [13.224, 5.302, 2.724], [7.043, 1.89, 1.389], [13.818, 0.44, 1.079], [5.094, 5.149, 13.464], [1.074, 0.966, 12.329], [5.546, 12.845, 6.93], [0.765, 4.799, 8.613], [9.729, 9.445, 9.671], [9.433, 7.962, 0.439], [12.724, 12.44, 13.167], [14.322, 12.774, 0.32], [11.014, 14.478, 10.46], [14.43, 14.181, 9.047], [3.516, 3.772, 6.612], [10.693, 12.09, 14.328], [5.252, 3.7, 9.796], [5.618, 7.431, 14.245], [3.373, 0.084, 1.053], [5.97, 14.46, 10.354], [3.563, 0.502, 4.872], [0.893, 12.44, 3.777], [9.309, 14.14, 4.675], [0.246, 10.638, 11.301], [4.062, 7.775, 6.131], [8.543, 6.727, 11.219], [5.447, 8.282, 4.304], [4.115, 13.263, 13.791], [11.164, 3.09, 0.578], [9.448, 11.515, 8.527]]}}, "structure_as_vasp_had_left_it": {"cubic_cell_side_angstrom": 14.569, "positions_angstrom": {"Ge": [[7.609, 1.416, 8.864], [6.353, 11.966, 4.862], [2.041, 13.917, 5.943], [4.757, 1.545, 10.976], [8.982, 3.181, 5.912], [3.52, 7.863, 13.697]], "Se": [[13.181, 9.2, 11.447], [7.942, 9.893, 12.914], [6.272, 4.902, 4.457], [1.29, 7.642, 1.827], [10.872, 4.864, 2.167], [9.497, 1.982, 3.875], [12.838, 5.012, 12.61], [10.983, 3.394, 7.23], [13.924, 3.309, 11.494], [2.021, 6.022, 13.478], [0.372, 11.703, 7.8], [9.871, 11.432, 6.338], [7.046, 13.702, 3.365], [3.303, 8.829, 11.522], [8.056, 10.289, 5.332], [6.415, 10.188, 0.044], [10.718, 4.114, 13.13], [12.4, 13.256, 9.077], [12.485, 14.459, 4.722], [3.442, 12.446, 7.284], [9.346, 9.325, 2.524], [9.016, 13.979, 0.621], [0.89, 2.645, 4.087], [2.413, 6.164, 3.282], [11.021, 10.082, 11.574], [13.219, 3.232, 3.811], [6.7, 10.367, 10.846], [9.859, 5.24, 10.017], [7.679, 3.142, 10.52], [3.809, 1.979, 7.223], [4.563, 10.823, 11.512], [5.038, 9.245, 7.581], [6.557, 6.667, 9.532], [3.5, 5.106, 11.869], [4.805, 10.72, 3.504], [0.773, 9.715, 6.517], [0.734, 2.382, 13.245], [7.787, 4.193, 1.164], [11.873, 5.296, 6.146], [2.786, 9.234, 0.949], [6.19, 12.589, 14.497], [11.667, 6.618, 9.487], [3.512, 13.554, 2.939], [1.492, 10.997, 9.801], [12.52, 8.376, 0.885], [1.33, 4.679, 6.711], [1.655, 2.806, 1.847], [9.636, 0.524, 8.055], [3.41, 4.365, 2.172], [6.393, 5.749, 2.226], [0.331, 0.799, 6.906], [14.177, 8.183, 7.788], [11.774, 14.375, 2.478], [10.343, 7.807, 3.996], [12.429, 8.91, 4.492], [12.789, 10.065, 2.459], [8.341, 5.438, 5.422], [2.526, 1.177, 10.188], [6.935, 2.216, 6.727], [7.148, 0.901, 14.201], [13.412, 12.361, 5.008], [1.323, 7.373, 9.242], [7.123, 8.235, 7.803], [4.737, 1.93, 13.279], [10.937, 7.16, 7.301], [13.104, 5.355, 2.662], [6.691, 2.087, 1.562], [13.922, 0.123, 1.454], [5.324, 4.684, 13.287], [1.389, 0.453, 12.153], [5.66, 13.074, 6.892], [0.891, 5.087, 8.975], [9.673, 9.647, 9.667], [10.148, 8.522, 0.44], [12.002, 0.007, 12.952], [13.646, 13.346, 14.166], [10.886, 0.139, 10.064], [14.398, 14.539, 9.047], [3.636, 4.252, 6.727], [10.047, 13.294, 13.243], [5.454, 3.58, 9.899], [5.758, 7.063, 13.904], [3.175, 14.404, 0.838], [6.162, 14.429, 9.969], [3.594, 0.952, 5.028], [1.126, 12.675, 4.088], [9.097, 14.327, 4.474], [14.527, 11.128, 11.525], [4.078, 7.959, 5.854], [8.285, 6.71, 11.063], [5.508, 8.528, 4.083], [3.874, 12.682, 13.921], [11.046, 3.063, 0.63], [9.23, 11.707, 8.561]]}}, "notes_on_the_results": {"why_null": "Values of youngs_modulus_gpa, bulk_modulus_gpa and shear_modulus_gpa that aren't known to be sound are left out."}, "run_times": ["melt and quench on a learned NEP in LAMMPS, and an anneal on PET-MAD-S 1.6, 6 runs (100 atoms): 904 to 954 s each on 4 vCPUs (AMD EPYC).", "r²SCAN+rVV10 relaxation in our DFT code, 6 runs (100 atoms): 99 to 863 s each on 8 vCPUs (AMD EPYC, Intel Xeon).", "r²SCAN optical spectrum and HSE06 levels in our DFT code, 6 runs (100 atoms): 115 to 232 s each on 16 vCPUs (AMD EPYC, Intel Xeon)."]}